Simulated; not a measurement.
{"formula": "Ag2CdGaF8", "space_group": "P2/m", "property": "magnetic ordering temperature, exchange couplings and magnons", "method": {"name": "r²SCAN fit to collinear orders' energies, with a classical Monte Carlo", "program": "The DFT code and UppASD 6.0.2", "known_error": "Our tests had too few crystals with such spins to give its error."}, "notes": ["These values belong to the calculated collinear order, which may well not be the real one, and another order would have others.", "The couplings are from the energies of collinear orders, with the relaxed crystal held. 16 runs were made, in cells of up to 24 atoms. The k-meshes have 54 to 108 points.", "The Curie–Weiss temperature is much rougher than an ordering temperature, and can have the wrong sign where couplings compete.", "A coupling's neighbours are the number of such pairs that an atom of its first site has, on average.", "With the same couplings, quantum spins S would have mean-field and Curie–Weiss temperatures (S + 1)/S times as large as these classical ones.", "The remaining notes are on the crystal's structure and ground state.", "r²SCAN can choose the wrong magnetic order, or give one to a crystal that really has none."], "caution": "The crystal's structure or ground state is in some doubt; see the notes after the results.", "values": {"curie_temperature_K": null, "mean_field_temperature_K": null, "curie_weiss_temperature_K": 311, "model_keeps_the_order": true, "magnon_bandwidth_meV": null, "mean_spins_with_what_they_induce_μB": {"Ag": 0.5}, "chief_couplings": [{"pair": "Ag–Ag", "distance_Å": 3.51, "neighbours": 1, "J_meV": 80.1}, {"pair": "Ag–Ag", "distance_Å": 6.04, "neighbours": 2, "J_meV": 0.15}]}, "structure": {"cell": {"a": 5.026, "b": 6.653, "c": 5.163, "beta": 94.14}, "sites": [["Ag", "2i", 0, 0.2639, 0], ["Cd", "1g", 0.5, 0, 0.5], ["Ga", "1h", 0.5, 0.5, 0.5], ["F", "2m", 0.1506, 0, 0.2238], ["F", "2n", 0.185, 0.5, 0.2705], ["F", "4o", 0.3619, 0.2877, 0.6969]], "relaxed_in": "r²SCAN", "starting_structure": "a calculated one from the Alexandria database"}, "ground_state": {"method": "r²SCAN", "program": "dft", "energy_above_hull_meV_per_atom": 41, "magnetic_order": "ferromagnetic", "kind_of_order_is_decided_in_this_method": false}, "notes_on_the_results": {"notes": ["They are fitted to E = −Σ J e·e over pairs of unit vectors, so a positive J favours parallel spins. There are 7 couplings, out to 6.1 Å, which take in those of longer bonds. Of the couplings, 5 are too small to tell from none, and taken as none. The fit misses the energies by 0.26 meV per spin, where those energies span 81 meV per spin. Divalent silver is like divalent copper, for which KCuF₃ came out over four times too warm, and it has hardly been tested here.", "All of one atom's couplings add up to: Ag +80.4 meV.", "In the model this order is stable against every small turn, so no spiral, canting or other order lies lower.", "In a classical Monte Carlo (UppASD) it is disordered even at a twenty-fifth of the 311 K of mean field, so no ordering temperature or magnons are given. Its couplings of over a twentieth of the strongest join the spins only into small groups.", "The remaining notes are on the crystal's structure and ground state.", "The magnetic order is undecided, since the lowest states are too close to rank with confidence.", "The gap depends on the order: in r²SCAN and on the same k-points, another state, with opposed spins and no net moment, has a gap that is 0.08 eV wider.", "Without a U, the gap in r²SCAN of a compound with moments on an open d shell can be several times too narrow."]}, "run_times": {"this_property": ["r²SCAN single point, 2 runs (12 atoms, 108 k-points, spin-polarised): 20 to 58 s each on 4 vCPUs (Intel Xeon).", "r²SCAN single point, 14 runs (24 atoms, spin-polarised): from 5 s (54 k-points) to 22 s (60 k-points) on 16 vCPUs, summing to 3.1 min.", "UppASD, classical Heisenberg Monte Carlo temperature scan with the model's ground state and spin waves (2 spins and 3 couplings per cell, supercells of some thousands of spins): 8 s on 16 vCPUs (Intel Xeon).", "Together these used 57 vCPU-minutes."]}}